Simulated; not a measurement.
{"formula": "Ag2MgTiSe4", "space_group": "I-4", "property": "surface energy and band edges", "of": {"face": "(1 1 0)", "termination": "half a plane of AgMg, with Se at 0.15 Å beneath it as cut"}, "method": {"name": "r²SCAN+rVV10 on a slab", "program": "dft"}, "notes": ["The cut leaves half of one plane on each side, and a face that ends in a whole plane can have very different values.", "The cut breaks 8.2 Ag–Se (2.63 to 2.65 Å) and 4.1 Mg–Se (2.56 Å) bonds per nm², for the two new faces together.", "The slab is bare and stoichiometric. A learned potential (PET-OMat) chose its cut and starting positions, from which r²SCAN+rVV10 relaxed it.", "The remaining notes are on the crystal's structure and ground state.", "r²SCAN+rVV10 puts Cu's and Ag's filled d levels too high, so such a compound's gap is typically 0.6 to 1.1 eV too narrow, and can close."], "caution": "Some of these results are doubtful; see the notes after them.", "structure": {"cell": {"a": 5.984, "c": 11.459}, "sites": [["Ag", "2a", 0, 0, 0], ["Ag", "2c", 0, 0.5, 0.25], ["Mg", "2b", 0, 0, 0.5], ["Ti", "2d", 0, 0.5, 0.75], ["Se", "8g", 0.2267, 0.2622, 0.6303]], "relaxed_in": "r²SCAN+rVV10", "starting_structure": "a calculated one from the Alexandria database", "slab": {"atoms": 48, "thickness_A": 12.7, "surface_cell": {"a": 8.46, "b": 11.46, "gamma": 90.0}}}, "values": {"surface_energy_J_per_m2": null, "ionisation_energy_eV": null, "electron_affinity_eV": null}, "ground_state": {"method": "r²SCAN+rVV10", "program": "dft", "energy_above_hull_meV_per_atom": 90, "magnetic_order": "none"}, "notes_on_the_results": {"notes": ["More than 3.5 Å below the face, neighbouring atoms move 0.5 Å against each other as the slab relaxes, so it may no longer be a piece of this crystal. So its figures are unreliable, and none is given as a value."], "on_the_method": {"known_error": "None applies, since it gives no value."}}, "run_times": {"this_property": ["The learned potential PET-OMat, first guess at the structure, which DFT may not use (8 atoms): 9 s on 4 vCPUs (AMD EPYC).", "The learned potential PET-OMat, screening and relaxations of candidate slabs, 4 runs (at most 128 atoms): from 67 s (1 face) to 7.1 min (14 faces) on 16 vCPUs, summing to 11 min.", "r²SCAN+rVV10 single point, 13 runs: from 9 s (16 atoms, 40 k-points) to 4.1 min (32 atoms, 80 k-points, cell with vacuum) on 16 vCPUs, summing to 17 min.", "r²SCAN+rVV10 single point, 3 runs: from 12 s (8 atoms, 60 k-points) to 47 s (8 atoms, 72 k-points) on 4 vCPUs, summing to 74 s.", "r²SCAN+rVV10 relaxation in a fixed cell, 4 runs (cell with vacuum): from 46 s (48 atoms, 6 k-points, 6 steps) to 2.2 min (64 atoms, 8 k-points, 8 steps) on 16 vCPUs (AMD EPYC), summing to 5.2 min.", "r²SCAN+rVV10 single point with band energies (64 atoms, 15 k-points, bands at 22 k-points, cell with vacuum): 3.0 min on 16 vCPUs (AMD EPYC).", "r²SCAN+rVV10 single point with band energies, 2 runs (8 atoms, bands at 1 k-point): 12 s (75 k-points) and 18 s (32 k-points) on 4 vCPUs (Intel Xeon).", "HSE06 single point with band energies (8 atoms, 75 k-points, bands at 5 k-points): 20 s on 16 vCPUs (AMD EPYC).", "HSE06 single point (48 atoms, 6 k-points, cell with vacuum): 4.8 min on 16 vCPUs (AMD EPYC).", "Together these used 11 vCPU-hours.", "These runs were for 4 cuts of its faces together."]}}